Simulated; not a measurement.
{"formula": "ZrFePt2", "space_group": "I4/mmm", "property": "magnetic ground state among collinear orders", "method": {"name": "r²SCAN", "program": "dft", "known_error": "On metals of V to Ni other than oxides and halides in our tests, it told rightly whether a magnet has a net moment or is an antiferromagnet in 82 of 96, made strong magnets' net moments 14% too large on average, and gave moments to 13 of 22 that have no magnetic order. Its competing phases and elements may have used any of our builds. Put on one zero, their energies agreed within 0.13 meV per atom in nine of ten, but about one magnetic run in fifty ended in another state."}, "notes": ["The moments are spins alone, and a site's is that within a sphere whose radius is about 0.4 of its atom's shortest bond.", "The values with spin–orbit coupling rest on a further run, with no atom moved and the spins started along c. All the others leave it out.", "Moments that are too large can reverse the polarisation's sign, as they do in iron.", "r²SCAN puts the magnetic metals Cr, Fe and Co too low in energy beside many of their compounds, so one that has been made can seem unstable, most of all where that element is among its competing phases.", "In our tests r²SCAN made most magnetic metals' net moments too large, a few by over half. A weak moment can be several times too large, and even a large one may not be real."], "caution": "Some of these results are doubtful; see the notes after them.", "structure": {"cell": {"a": 3.992, "c": 7.958}, "sites": [["Zr", "2a", 0, 0, 0], ["Fe", "2b", 0, 0, 0.5], ["Pt", "4d", 0, 0.5, 0.25]], "relaxed_in": "r²SCAN", "starting_structure": "a calculated one from the Alexandria database"}, "values": {"magnetic_order": "ferromagnetic", "kind_of_order_is_decided_in_this_method": true, "net_moment_μB_per_formula_unit": 2.75, "magnetisation_T": 0.51, "site_moments_μB": {"Zr": -0.22, "Fe": 2.99, "Pt": 0.13}, "spin_polarisation_at_fermi_level_percent": -30, "with_spin_orbit": {"sizes_of_spin_moments_μB": {"Zr": 0.21, "Fe": 2.99}, "net_spin_moment_μB_per_formula_unit": 2.76}, "without_it_on_the_same_k_points": {"sizes_of_spin_moments_μB": {"Zr": 0.22, "Fe": 2.99}, "net_spin_moment_μB_per_formula_unit": 2.76}, "list_of_orders": [{"order": "parallel spins", "energy_meV_per_magnetic_atom": 0}, {"order": "spins opposed in none of the Fe–Fe pairs at 3.99 Å and half at 4.88 Å", "energy_meV_per_magnetic_atom": 67}, {"order": "spins opposed in none of the Fe–Fe pairs at 3.99 Å and all at 4.88 Å", "energy_meV_per_magnetic_atom": 111}, {"order": "spins opposed in all of the Fe–Fe pairs at 3.99 Å and half at 4.88 Å", "energy_meV_per_magnetic_atom": 112}]}, "ground_state": {"method": "r²SCAN", "program": "dft", "energy_above_hull_meV_per_atom": 73}, "notes_on_the_results": {"notes": ["By their coarse meshes of k-points, the list's energies can be several meV off.", "The polarisation is averaged over about 0.1 eV, and is negative since it favours the minority spin.", "This is the lowest state found from six collinear starts. The list's distances and energies, per Fe, are from rougher runs with fewer k-points, on the structure relaxed from parallel spins. With the two compared states relaxed and with the full k-points, the best other state of short period (spins opposed in none of the pairs at 3.99 Å and all at 4.88 Å) lies 101 meV per Fe higher. An order that turns over less often, as with two layers up and two down, or unevenly, as with one spin in four, lies closer to parallel spins, at +67 meV per Fe in the rougher runs, but isn't counted as the best other state. The list leaves out further states, from +149 up."]}}